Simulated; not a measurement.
{"series": "A free film of a compound in the phase rutile (P4₂/mnm) with (001) faces, 9 layers of cations thick, at its crystal's own lattice, bare", "what_changes": "the compound", "about": "These values are gathered from the members' own records, and the series may have further members that aren't given here. A pair of members is compared in the methods that have both. The methods disagree on it if two put it in opposite orders, each by more than any stated margin, and it's otherwise too close to tell if one is within that margin. Signs are counted likewise. A percentage is null where the mean size is within the margin. Agreement between methods doesn't show that they're right.", "quantities": [{"quantity": "the mean surface energy of its two faces, in J/m²", "methods_and_checks": ["Single points, in VASP unless another code is named, on r²SCAN+rVV10 structures that the learned potential PET-MAD searched, at 0 K with static nuclei. One-shot HSE06 is HSE06's energy and levels on r²SCAN+rVV10's orbitals, without self-consistency. r²SCAN+rVV10's bare surface energies, as means over Wulff shapes, against 17 measured on oxides, nearly all by calorimetry on powders: 28% off on average (our mark is 25%), and 7 are too large in size; the changes between them are 79% off (mark 50%), and 37 of 49 go the right way. This missed our marks. The measurements disagree too: monoclinic ZrO2 has 3.45 J/m² by its heat of solution (Radha et al., 2009), and 1.93 by that of adsorbing water (Drazin and Castro, 2015). r²SCAN+rVV10's shifts of the outer atoms, against 18 from diffraction on TiO2, Al2O3, MgO and ZnO: 64% off on average (our mark is 40%), and 12 are too large in size; 16 of 18 have the right sign. This missed our marks. A search with twice the effort, from another seed, found a lower form, by over 0.02 J/m², in 0 of 40 bare films that keep their phase. The largest gain was 0.00 J/m², or 0% of their mean surface energy. The records give the forms so found, but a film with no such start may have missed as much."], "members": [{"member": "TiO2", "r²SCAN+rVV10": 1.833, "r²SCAN": 1.603, "PBEsol": 1.48, "LDA": 1.745, "one-shot HSE06": 1.494, "PBEsol in Quantum ESPRESSO": 1.509}, {"member": "GeO2", "r²SCAN+rVV10": 2.582, "r²SCAN": 2.322, "PBEsol": 2.174, "LDA": 2.522, "one-shot HSE06": 2.202}], "agreement": {"margin": 0.02, "all methods": {"on_each_member's_sign": {"agree": 2, "disagree": 0}, "on_each_pair's_order": {"agree": 1, "disagree": 0}}, "r²SCAN against r²SCAN+rVV10": {"on_each_member's_sign": {"agree": 2, "disagree": 0}, "on_each_pair's_order": {"agree": 1, "disagree": 0}, "mean_difference": -0.245, "mean_absolute_difference_as_percent_of_the_mean_size": 11.1, "mean_absolute_difference_in_changes_between_members_as_percent_of_their_mean_size": 4.0}, "PBEsol against r²SCAN+rVV10": {"on_each_member's_sign": {"agree": 2, "disagree": 0}, "on_each_pair's_order": {"agree": 1, "disagree": 0}, "mean_difference": -0.38, "mean_absolute_difference_as_percent_of_the_mean_size": 17.2, "mean_absolute_difference_in_changes_between_members_as_percent_of_their_mean_size": 7.3}, "LDA against r²SCAN+rVV10": {"on_each_member's_sign": {"agree": 2, "disagree": 0}, "on_each_pair's_order": {"agree": 1, "disagree": 0}, "mean_difference": -0.074, "mean_absolute_difference_as_percent_of_the_mean_size": 3.4, "mean_absolute_difference_in_changes_between_members_as_percent_of_their_mean_size": 3.7}, "one-shot HSE06 against r²SCAN+rVV10": {"on_each_member's_sign": {"agree": 2, "disagree": 0}, "on_each_pair's_order": {"agree": 1, "disagree": 0}, "mean_difference": -0.359, "mean_absolute_difference_as_percent_of_the_mean_size": 16.3, "mean_absolute_difference_in_changes_between_members_as_percent_of_their_mean_size": 5.5}}}, {"quantity": "the film's energy over the compound's usual crystal, in meV per cation", "methods_and_checks": ["Single points, in VASP unless another code is named, on r²SCAN+rVV10 structures that the learned potential PET-MAD searched, at 0 K with static nuclei. One-shot HSE06 is HSE06's energy and levels on r²SCAN+rVV10's orbitals, without self-consistency. r²SCAN+rVV10's bare surface energies, as means over Wulff shapes, against 17 measured on oxides, nearly all by calorimetry on powders: 28% off on average (our mark is 25%), and 7 are too large in size; the changes between them are 79% off (mark 50%), and 37 of 49 go the right way. This missed our marks. The measurements disagree too: monoclinic ZrO2 has 3.45 J/m² by its heat of solution (Radha et al., 2009), and 1.93 by that of adsorbing water (Drazin and Castro, 2015). r²SCAN+rVV10's shifts of the outer atoms, against 18 from diffraction on TiO2, Al2O3, MgO and ZnO: 64% off on average (our mark is 40%), and 12 are too large in size; 16 of 18 have the right sign. This missed our marks. A search with twice the effort, from another seed, found a lower form, by over 0.02 J/m², in 0 of 40 bare films that keep their phase. The largest gain was 0.00 J/m², or 0% of their mean surface energy. The records give the forms so found, but a film with no such start may have missed as much."], "members": [{"member": "TiO2", "r²SCAN+rVV10": 534.2, "r²SCAN": 467.3, "PBEsol": 431.3, "LDA": 508.6, "one-shot HSE06": 435.4}, {"member": "GeO2", "r²SCAN+rVV10": 694.6, "r²SCAN": 624.7, "PBEsol": 585.0, "LDA": 678.5, "one-shot HSE06": 592.4}], "agreement": {"margin": 3.0, "all methods": {"on_each_member's_sign": {"agree": 2, "disagree": 0}, "on_each_pair's_order": {"agree": 1, "disagree": 0}}, "r²SCAN against r²SCAN+rVV10": {"on_each_member's_sign": {"agree": 2, "disagree": 0}, "on_each_pair's_order": {"agree": 1, "disagree": 0}, "mean_difference": -68.4, "mean_absolute_difference_as_percent_of_the_mean_size": 11.1, "mean_absolute_difference_in_changes_between_members_as_percent_of_their_mean_size": 1.9}, "PBEsol against r²SCAN+rVV10": {"on_each_member's_sign": {"agree": 2, "disagree": 0}, "on_each_pair's_order": {"agree": 1, "disagree": 0}, "mean_difference": -106.0, "mean_absolute_difference_as_percent_of_the_mean_size": 17.3, "mean_absolute_difference_in_changes_between_members_as_percent_of_their_mean_size": 4.2}, "LDA against r²SCAN+rVV10": {"on_each_member's_sign": {"agree": 2, "disagree": 0}, "on_each_pair's_order": {"agree": 1, "disagree": 0}, "mean_difference": -20.9, "mean_absolute_difference_as_percent_of_the_mean_size": 3.4, "mean_absolute_difference_in_changes_between_members_as_percent_of_their_mean_size": 5.9}, "one-shot HSE06 against r²SCAN+rVV10": {"on_each_member's_sign": {"agree": 2, "disagree": 0}, "on_each_pair's_order": {"agree": 1, "disagree": 0}, "mean_difference": -101.0, "mean_absolute_difference_as_percent_of_the_mean_size": 16.4, "mean_absolute_difference_in_changes_between_members_as_percent_of_their_mean_size": 2.1}}}, {"quantity": "the film's gap, in eV", "methods_and_checks": ["Single points, in VASP unless another code is named, on r²SCAN+rVV10 structures that the learned potential PET-MAD searched, at 0 K with static nuclei. One-shot HSE06 is HSE06's energy and levels on r²SCAN+rVV10's orbitals, without self-consistency. The crystals' ionisation energies in HSE06, one-shot or self-consistent, against 9 from photoemission on oxides and GaN: 7% off on average (our mark is 10%), and 3 are too large in size; the changes between them are 71% off (mark 50%), and 24 of 27 go the right way. This missed our marks. A search with twice the effort, from another seed, found a lower form, by over 0.02 J/m², in 0 of 40 bare films that keep their phase. The largest gain was 0.00 J/m², or 0% of their mean surface energy. The records give the forms so found, but a film with no such start may have missed as much. One-shot gaps are wider than self-consistent ones by 10% in TiO2, 32% in CeO2, and within 5% of them in our other compounds that had both."], "members": [{"member": "TiO2", "r²SCAN+rVV10": 2.15, "one-shot HSE06": 3.73}, {"member": "GeO2", "r²SCAN+rVV10": 1.36, "one-shot HSE06": 2.59}], "agreement": {"margin": 0.05, "one-shot HSE06 against r²SCAN+rVV10": {"on_each_member's_sign": {"agree": 2, "disagree": 0}, "on_each_pair's_order": {"agree": 1, "disagree": 0}, "mean_difference": 1.4, "mean_absolute_difference_as_percent_of_the_mean_size": 80.1, "mean_absolute_difference_in_changes_between_members_as_percent_of_their_mean_size": 44.3}}}, {"quantity": "the crystal's ionisation energy through the film's faces, as their mean, in eV", "methods_and_checks": ["Single points, in VASP unless another code is named, on r²SCAN+rVV10 structures that the learned potential PET-MAD searched, at 0 K with static nuclei. One-shot HSE06 is HSE06's energy and levels on r²SCAN+rVV10's orbitals, without self-consistency. The crystals' ionisation energies in HSE06, one-shot or self-consistent, against 9 from photoemission on oxides and GaN: 7% off on average (our mark is 10%), and 3 are too large in size; the changes between them are 71% off (mark 50%), and 24 of 27 go the right way. This missed our marks. A search with twice the effort, from another seed, found a lower form, by over 0.02 J/m², in 0 of 40 bare films that keep their phase. The largest gain was 0.00 J/m², or 0% of their mean surface energy. The records give the forms so found, but a film with no such start may have missed as much. One-shot gaps are wider than self-consistent ones by 10% in TiO2, 32% in CeO2, and within 5% of them in our other compounds that had both."], "members": [{"member": "TiO2", "r²SCAN+rVV10": 5.85, "one-shot HSE06": 6.55}, {"member": "GeO2", "r²SCAN+rVV10": 7.11, "one-shot HSE06": 8.01}], "agreement": {"margin": 0.05, "one-shot HSE06 against r²SCAN+rVV10": {"on_each_member's_sign": {"agree": 2, "disagree": 0}, "on_each_pair's_order": {"agree": 1, "disagree": 0}, "mean_difference": 0.8, "mean_absolute_difference_as_percent_of_the_mean_size": 12.3, "mean_absolute_difference_in_changes_between_members_as_percent_of_their_mean_size": 15.9}}}, {"quantity": "the mean surface stress, in N/m", "methods_and_checks": ["Single points, in VASP unless another code is named, on r²SCAN+rVV10 structures that the learned potential PET-MAD searched, at 0 K with static nuclei. One-shot HSE06 is HSE06's energy and levels on r²SCAN+rVV10's orbitals, without self-consistency. It hasn't been checked against measurements. A search with twice the effort, from another seed, found a lower form, by over 0.02 J/m², in 0 of 40 bare films that keep their phase. The largest gain was 0.00 J/m², or 0% of their mean surface energy. The records give the forms so found, but a film with no such start may have missed as much."], "members": [{"member": "TiO2", "r²SCAN+rVV10": 1.28}, {"member": "GeO2", "r²SCAN+rVV10": 4.78}]}]}